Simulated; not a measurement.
{"material": "amorphous B₄₂N₃₆Si₂₂ at 2.821 g/cm³", "nominal_atomic_percent": {"B": 42.0, "N": 36.0, "Si": 22.0}, "how_its_cells_were_made": "Learned potentials (NEPs) cooled 6 melts of about 100 atoms (starting temperature 3700 to 3900 K) at 8.1 to 34 K/ps, at the stated density. Of several coolings of each, the amorphous one of lowest energy was annealed by the learned potential PET-MAD. The amorphous ones were 2 from NEP89 and 1 from the NEP fitted to PBEsol. VASP, in r²SCAN+rVV10 without spin, then relaxed each glass's atoms at 0 K. Springs hindered gas molecules from forming while it was hot. The density is an input. So fast a quench leaves far more dangling bonds than a real film has, and the composition may really crystallise or unmix.", "cell": "Number 1 of 3. One cell's values scatter about the glass's.", "atoms_in_the_cell": {"B": 42, "N": 36, "Si": 22}, "structure": {"method": "A learned potential's quench, last relaxed in r²SCAN+rVV10 by our DFT code.", "cubic_cell_side_angstrom": 9.753, "positions_angstrom": {"B": [[7.14, 0.1, 5.2], [6.7, 3.02, 0.33], [8.96, 5.12, 8.0], [7.94, 1.53, 5.63], [7.55, 4.57, 2.18], [8.29, 2.05, 1.86], [4.19, 3.45, 5.89], [3.51, 0.21, 2.57], [5.55, 8.63, 3.51], [3.79, 3.49, 1.78], [1.09, 2.47, 5.5], [8.93, 3.36, 3.94], [2.22, 8.21, 6.03], [7.17, 0.5, 0.33], [9.31, 7.17, 1.77], [0.09, 1.14, 3.57], [6.45, 4.7, 8.28], [4.46, 3.08, 9.59], [7.8, 6.08, 0.16], [4.45, 2.04, 1.24], [3.27, 7.86, 3.69], [8.73, 5.66, 4.34], [1.02, 8.72, 2.88], [7.42, 8.73, 9.31], [1.65, 5.57, 7.54], [2.75, 8.72, 7.55], [0.64, 5.87, 0.04], [3.18, 6.08, 9.52], [7.68, 3.76, 6.35], [2.04, 6.74, 1.87], [5.51, 7.19, 9.01], [9.37, 0.19, 7.14], [0.11, 4.89, 5.58], [6.85, 7.32, 1.56], [4.23, 5.63, 7.34], [4.14, 5.57, 3.07], [5.42, 2.78, 6.78], [4.72, 7.83, 5.01], [1.75, 2.49, 7.04], [8.12, 9.24, 2.7], [5.47, 5.15, 0.94], [4.51, 7.26, 1.6]], "N": [[8.13, 7.88, 2.09], [7.77, 5.22, 8.73], [7.39, 3.25, 1.56], [0.53, 3.64, 4.72], [1.05, 1.31, 4.64], [8.41, 4.68, 3.35], [7.38, 0.7, 1.87], [6.83, 1.75, 9.38], [7.13, 8.97, 3.99], [3.4, 0.97, 1.42], [4.55, 6.49, 0.32], [7.76, 2.95, 5.1], [1.4, 5.48, 6.14], [4.53, 4.68, 2.01], [2.0, 6.08, 0.61], [9.2, 6.24, 0.72], [5.69, 4.07, 9.58], [3.15, 7.35, 5.07], [4.1, 4.97, 6.01], [0.52, 5.54, 8.42], [2.34, 3.43, 2.22], [4.82, 0.31, 3.31], [5.6, 7.88, 2.18], [3.03, 5.74, 8.13], [3.57, 2.87, 4.66], [8.78, 1.49, 6.75], [6.88, 7.41, 9.75], [8.98, 4.29, 6.79], [9.64, 9.57, 3.02], [2.48, 9.1, 3.28], [9.07, 2.2, 3.08], [6.85, 5.67, 1.45], [3.39, 6.9, 2.56], [6.52, 3.76, 7.14], [5.55, 6.14, 7.76], [0.88, 7.38, 2.4]], "Si": [[1.35, 3.43, 0.8], [2.74, 5.6, 5.09], [8.05, 8.39, 7.4], [4.63, 8.99, 8.28], [1.8, 8.66, 9.36], [9.47, 1.9, 0.2], [9.64, 2.69, 7.66], [2.73, 2.95, 8.69], [6.07, 2.96, 4.49], [9.37, 9.42, 9.14], [6.24, 6.83, 6.11], [2.25, 0.14, 5.0], [8.13, 7.52, 4.75], [2.2, 3.67, 3.88], [5.87, 1.58, 2.52], [0.16, 8.27, 6.09], [1.67, 0.6, 7.67], [5.44, 9.37, 6.19], [5.42, 5.25, 4.67], [5.33, 1.48, 8.44], [2.04, 1.03, 0.35], [4.26, 1.17, 4.93]]}}, "density": {"method": "It's an input.", "g_per_cm3": 2.82}, "pressure": {"method": "The static pressure at that density, in r²SCAN+rVV10 by our DFT code.", "known_error": "It was within 1.5 GPa of VASP's in 19 films. It depends on the quench, and isn't a prediction of a deposited film's stress.", "gpa": 4.1}, "thermal_conductivity": {"method": "Calculated by the harmonic theory of Allen and Feldman, in r²SCAN+rVV10 without spin, by our plane-wave PAW DFT code. That relaxed the cell's atoms again at its volume, to 0.003 eV/Å, and found its force constants by perturbation theory, at 500 eV and the k-point (¼, ¼, ¼). They were interpolated to 4×4×4 wavevectors. The long-ranged forces of the Born charges are left out in this cell, where the filled and empty levels at that k-point, which may be a defect's, lie within 0.5 eV, and the levels there are smeared by 0.05 eV. A mode's diffusivity sums its couplings to the others by the heat flux, and we gave that sum's delta function a Gaussian's standard deviation of 2 meV, which is four spacings of the lower half of the modes. The modes have Bose–Einstein statistics, and the structure is frozen at every temperature. Anharmonicity, the long free paths of sound waves, any electrons' heat and a film's interfaces are left out.", "known_error": "It failed its check, and can read far too low. For 17 films of silicon nitride, silicon and carbon at room temperature, it gave a median 0.7 of the measured value, and 0.4 to 1.0 for eight in ten. It told them apart no better than one constant does. Hydrogenated silicon came out at a third of the measured value, and a bulk diamond-like carbon at under a tenth. Three carbon films read 0.8 to 1.5 at room temperature, and 0.4 to 0.9 at 100 K.", "cautions": ["Some of these results are doubtful; see the notes after them."], "at_300_k_w_per_m_k": 1.31, "along_x_y_and_z_at_300_k_w_per_m_k": [1.48, 1.19, 1.27], "by_temperature_w_per_m_k": {"100 K": 0.419, "150 K": 0.707, "200 K": 0.955, "250 K": 1.16, "300 K": 1.31, "400 K": 1.53, "500 K": 1.67, "600 K": 1.75}, "notes_on_the_results": {"cautions": ["In this cell, halving or doubling the Gaussian changes the value at 100 K by 13%."]}}, "notes_on_the_results": {"remarks": ["3 of the 6 melts ended with crystallites or stacked layers, and are left out."]}, "run_times": ["r²SCAN+rVV10 relaxation, perturbation theory and Allen–Feldman sums in our DFT code (100 atoms): 260 s on 16 vCPUs (AMD EPYC)."]}